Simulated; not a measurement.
{"formula": "ZnS", "space_group": "P6_3mc", "property": "the elastic constants, and the bulk, shear and Young's moduli", "method": {"name": "small strains, starting from the crystal as relaxed in revPBE+D3", "program": "our DFT code", "run_in": "revPBE+D3", "as_run": ["Our DFT code strained the relaxed crystal, in revPBE+D3."], "in_general": "The cell is strained slightly along each independent direction, its atoms are relaxed, and the elastic constants are read from the stresses, in the ground state's own method and magnetic order. The moduli are Hill's means for a dense polycrystal at 0 K. They say how a perfect crystal gives at first, and nothing of when it yields or breaks. Our DFT code, VASP or ABINIT gives the forces and stresses, and our own scripts fit the constants to them. Outside our DFT code they also relax the atoms, and they correct VASP's stress for its cutoff."}, "notes": ["Our DFT code strained the relaxed crystal, in revPBE+D3."], "structure": {"cell": {"a": 3.777, "c": 6.212}, "sites": [["Zn", "2b", "1/3", "2/3", 0], ["S", "2b", "1/3", "2/3", 0.3734]], "relaxed_in": "revPBE+D3", "starting_structure": "a measured one from the Crystallography Open Database"}, "values": {"bulk_modulus_in_GPa": 78, "shear_modulus_in_GPa": 31, "Young's_modulus_in_GPa": 83}, "notes_on_the_results": {"notes": ["Elastic constants in GPa (atoms relaxed under strains of about 1%, x along a and y in the plane of a and b): C₁₁ = 121, C₁₂ = 60.5, C₁₃ = 46.5, C₃₃ = 149, C₄₄ = 25.7.", "A polycrystal, by Hill's mean: bulk modulus 77.5 GPa, shear modulus 31.3 GPa, Young's modulus 82.9 GPa, Poisson's ratio 0.32."]}, "run_times": {"this_calculation": ["Our DFT code, revPBE+D3 relaxation in a fixed cell for the elastic constants, 5 runs (4 atoms, 320 k-points): from 5 s (1 step) to 45 s (4 steps) on 4 vCPUs (Intel Xeon), summing to 1.8 min."]}}